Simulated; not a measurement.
{"formula": "Tl3LaO6", "space_group": "P2_1/m", "property": "electric field gradients and quadrupole couplings", "method": {"name": "r²SCAN", "program": "dft", "known_error": "In our tests on 74 crystals, 83 quadrupole couplings of various elements lay typically 10% from the measured ones, and within 25% four times in five, though small ones can be far off."}, "notes": ["The gradients are for atoms at rest. Vzz is the tensor's principal value of largest size. A coupling is the size of eQVzz/h, for the isotope's tabulated quadrupole moment Q (Stone, IAEA, INDC(NDS)-0833, 2021). A site's number counts its element's sites in the structure's order.", "Spin–orbit coupling is left out, which can move the gradients at and beside Tl. In our tests it moved some heavy elements' by next to nothing, and Bi's in Bi₂Se₃ by over half.", "We haven't compared a gradient at Tl1, Tl2 and Tl3 with measurement, so the known error doesn't cover it."], "structure": {"cell": {"a": 9.359, "b": 3.481, "c": 9.327, "beta": 108.88}, "sites": [["Tl", "2e", 0.01, 0.25, 0.1806], ["Tl", "2e", 0.33, 0.25, 0.9514], ["Tl", "2e", 0.5907, 0.25, 0.6682], ["La", "2e", 0.1951, 0.25, 0.5604], ["O", "2e", 0.1005, 0.25, 0.9638], ["O", "2e", 0.2528, 0.25, 0.302], ["O", "2e", 0.5542, 0.25, 0.8956], ["O", "2e", 0.5905, 0.25, 0.422], ["O", "2e", 0.7756, 0.25, 0.224], ["O", "2e", 0.9505, 0.25, 0.6033]], "relaxed_in": "r²SCAN", "starting_structure": "a calculated one from the Alexandria database"}, "values": {"sites": {"Tl1": {"Vzz_1e21_V_per_m2": -15.5, "asymmetry": 0.55}, "Tl2": {"Vzz_1e21_V_per_m2": 16.8, "asymmetry": 0.74}, "Tl3": {"Vzz_1e21_V_per_m2": 10.4, "asymmetry": 0.07}, "La": {"Vzz_1e21_V_per_m2": 6.03, "asymmetry": 0.3, "Vzz_axis": "at 47° to its shortest bond (to O)", "isotope": "139La", "quadrupole_coupling_size_MHz": 30.1, "highest_NQR_line_MHz": 6.38}, "O1": {"Vzz_1e21_V_per_m2": 3.34, "asymmetry": 0.67, "isotope": "17O", "quadrupole_coupling_size_MHz": 2.07, "highest_NQR_line_MHz": 0.578}, "O2": {"Vzz_1e21_V_per_m2": -8.36, "asymmetry": 0.58, "isotope": "17O", "quadrupole_coupling_size_MHz": 5.17, "highest_NQR_line_MHz": 1.47}, "O3": {"Vzz_1e21_V_per_m2": 2.71, "asymmetry": 0.36, "isotope": "17O", "quadrupole_coupling_size_MHz": 1.68, "highest_NQR_line_MHz": 0.491}, "O4": {"Vzz_1e21_V_per_m2": -2.44, "asymmetry": 0.09, "isotope": "17O", "quadrupole_coupling_size_MHz": 1.51, "highest_NQR_line_MHz": 0.453}, "O5": {"Vzz_1e21_V_per_m2": -2.39, "asymmetry": 0.27, "isotope": "17O", "quadrupole_coupling_size_MHz": 1.48, "highest_NQR_line_MHz": 0.438}, "O6": {"Vzz_1e21_V_per_m2": -3.3, "asymmetry": 0.32, "isotope": "17O", "quadrupole_coupling_size_MHz": 2.04, "highest_NQR_line_MHz": 0.602}}}, "ground_state": {"method": "r²SCAN", "program": "dft", "energy_above_hull_meV_per_atom": 41, "magnetic_order": "none"}, "notes_on_the_results": {"notes": ["The remaining notes are on the crystal's structure and ground state.", "At its size, the gap in r²SCAN is typically 20 to 40% too narrow, by our tests, and can be under half the real one."]}, "run_times": {"this_property": ["r²SCAN single point with electric field gradients (20 atoms, 144 k-points): 18 s on 16 vCPUs (Intel Xeon)."]}}